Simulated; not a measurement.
{"material": "amorphous La₀.₈Sc₀.₂O₁.₀₉N₀.₂₇ on GaN", "family": "amorphous insulators on GaN and silicon carbide", "design": {"channel": "GaN", "host": "La", "guest": "Sc", "share": 0.2, "nitrogen": 0.2}, "what": "one cell of amorphous La₀.₈Sc₀.₂O₁.₀₉N₀.₂₇", "formula": "La32Sc8N10O45", "method": "Quenched from the melt with the learned potential PET-MAD, which also gave the vibrations, and relaxed with its cell in r²SCAN (our DFT code). The gap with vibrations is from one snapshot, so its difference from the gap at rest is noisy. A gap is at Γ. It passes over one filled level for every 20 anions, and up to as many empty ones that are spread over fewer than ten atoms. The optical permittivity is from r²SCAN in VASP.", "check_against_measurements": {"summary": "Barriers for holes were compared with 18 photoemission values from three groups, mostly of simple oxides on GaN. A change of insulator within one group's values was 0.63 eV off, against 1.03 eV for predicting no change, but among the metal oxides alone it was hardly better than predicting no change. Barriers for electrons failed the same check (1.6 eV off, no better than no change), and oxynitrides, the interface's own dipole and the other properties are unchecked.", "properties": {"barrier for holes": {"bar": "missed, with an error in a change of 0.63 eV, where 0.5 was allowed and predicting no change gives 1.03", "least_change_taken_as_resolved": "0.65 eV"}}, "failed": {"barrier for electrons": "an error in a change of 1.63 eV, against a bar of 0.50 and 1.60 for predicting no change"}}, "known_limit": "Against 12 measured cases on GaN and SiC, ten of this method's conduction edges were within about 0.8 eV, as often high as low. MgO's was about 3 eV too low, and that of an oxide of Al and Ti 1.5 eV too high. So a change in the barrier for electrons between insulators was no better than predicting none.", "caveats": ["By our own rule, a cell is partly crystallised if its cations' strongest Bragg peak is over half a perfect crystal's. Glassy ones have 0.15 to 0.4 of it, and some lie between.", "The hybrid's gaps of these glasses can miss those of real films by about 2 eV either way. Silica's is 9.9 eV against a measured 8.9 (Afanas'ev and Stesmans, 2000), and MgO's barriers on GaN are 2.3 eV for holes and 0.1 for electrons, against a measured 1.2 and 2.8 (Supardan and colleagues, 2019)."], "quench_ps": 13.8, "partly_crystallised": false, "density_g_cm3": 5.504, "optical_permittivity_zz": 4.601, "gap_ev": {"r2scan": 2.276, "hse06": 3.001, "dielectric_dependent_pbe0": 3.509, "dielectric_dependent_pbe0_with_vibrations": 3.479}, "cations": {"La": {"anions_around": 5.781, "median_bond_angstrom": 2.449}, "Sc": {"anions_around": 5.25, "median_bond_angstrom": 2.113}}, "largest_force_left_ev_angstrom": 0.033, "structure_from_learned_potential": {"lattice_angstrom": [[11.901, 0.0, 0.0], [0.0, 11.901, 0.0], [0.0, 0.0, 11.901]], "sites_fractional": [["N", 0.8294, 0.2227, 0.4134], ["La", 0.405, 0.5985, 0.7287], ["Sc", 0.9322, 0.1561, 0.2745], ["O", 0.6618, 0.1999, 0.7347], ["La", 0.0743, 0.9238, 0.2829], ["La", 0.0326, 0.5361, 0.3246], ["N", 0.8624, 0.9842, 0.3227], ["N", 0.365, 0.3639, 0.3203], ["O", 0.7286, 0.7455, 0.4548], ["O", 0.809, 0.164, 0.1502], ["La", 0.0811, 0.4997, 0.64], ["O", 0.7604, 0.7961, 0.1842], ["La", 0.3327, 0.3439, 0.5583], ["O", 0.4147, 0.2557, 0.7291], ["La", 0.7891, 0.6123, 0.5918], ["La", 0.3274, 0.2529, 0.9104], ["La", 0.7472, 0.0381, 0.7785], ["N", 0.5052, 0.1229, 0.1962], ["La", 0.0078, 0.776, 0.8638], ["N", 0.4578, 0.8639, 0.1372], ["Sc", 0.3099, 0.5233, 0.261], ["La", 0.5079, 0.1272, 0.6165], ["O", 0.2045, 0.6152, 0.3543], ["O", 0.7348, 0.0076, 0.5775], ["O", 0.0349, 0.4018, 0.8021], ["Sc", 0.4486, 0.526, 0.9985], ["O", 0.839, 0.524, 0.238], ["O", 0.2202, 0.9014, 0.4146], ["Sc", 0.8132, 0.3957, 0.3469], ["O", 0.3249, 0.4647, 0.886], ["La", 0.9144, 0.6693, 0.1096], ["O", 0.9855, 0.8786, 0.049], ["N", 0.643, 0.3527, 0.2616], ["O", 0.7249, 0.4657, 0.4709], ["N", 0.83, 0.687, 0.9384], ["O", 0.1861, 0.8598, 0.8974], ["O", 0.4122, 0.7564, 0.8895], ["O", 0.667, 0.723, 0.7041], ["La", 0.1879, 0.2628, 0.2467], ["La", 0.8242, 0.9671, 0.0892], ["La", 0.0524, 0.2023, 0.7605], ["La", 0.3829, 0.9828, 0.2922], ["O", 0.046, 0.1175, 0.152], ["O", 0.9121, 0.0982, 0.8891], ["O", 0.7476, 0.4557, 0.7128], ["La", 0.1503, 0.4731, 0.9992], ["O", 0.9968, 0.3205, 0.2981], ["La", 0.6385, 0.7328, 0.9024], ["La", 0.3258, 0.7339, 0.4556], ["O", 0.3951, 0.7757, 0.6356], ["O", 0.2213, 0.9359, 0.1557], ["O", 0.1617, 0.4466, 0.1961], ["O", 0.7556, 0.3529, 0.9377], ["O", 0.1428, 0.2878, 0.5869], ["O", 0.5369, 0.971, 0.7317], ["La", 0.5413, 0.4441, 0.4142], ["La", 0.5651, 0.7395, 0.2442], ["O", 0.4441, 0.6067, 0.34], ["N", 0.4822, 0.8545, 0.3975], ["O", 0.6879, 0.9454, 0.9467], ["La", 0.1874, 0.0563, 0.5379], ["O", 0.0863, 0.6527, 0.9848], ["O", 0.59, 0.2479, 0.4897], ["O", 0.3497, 0.1393, 0.4961], ["Sc", 0.0037, 0.2747, 0.476], ["La", 0.5128, 0.0139, 0.0306], ["Sc", 0.8243, 0.8161, 0.3372], ["O", 0.3101, 0.2552, 0.1031], ["Sc", 0.8695, 0.0639, 0.4854], ["O", 0.5507, 0.5544, 0.8615], ["O", 0.5794, 0.606, 0.0839], ["O", 0.4935, 0.4573, 0.6227], ["La", 0.6593, 0.1594, 0.3172], ["N", 0.0506, 0.1095, 0.4093], ["La", 0.1412, 0.0288, 0.9987], ["O", 0.9736, 0.7455, 0.3021], ["La", 0.7583, 0.3007, 0.59], ["O", 0.267, 0.5294, 0.6022], ["O", 0.9519, 0.4528, 0.0359], ["O", 0.3229, 0.5819, 0.0989], ["O", 0.1316, 0.2348, 0.9435], ["La", 0.3439, 0.91, 0.7826], ["La", 0.8729, 0.5047, 0.8578], ["La", 0.5899, 0.3721, 0.8085], ["La", 0.5938, 0.8477, 0.5694], ["O", 0.5079, 0.3679, 0.0247], ["La", 0.9176, 0.2555, 0.0153], ["O", 0.9603, 0.6408, 0.715], ["O", 0.92, 0.1749, 0.6177], ["O", 0.3461, 0.0522, 0.9334], ["Sc", 0.4598, 0.2893, 0.1801], ["La", 0.697, 0.4509, 0.1023], ["O", 0.176, 0.051, 0.7356], ["La", 0.2947, 0.7742, 0.0486], ["N", 0.9593, 0.4498, 0.4902]]}, "structure_after_r2scan": {"lattice_angstrom": [[12.206, -0.213, -0.15], [-0.213, 11.65, -0.22], [-0.15, -0.22, 12.028]], "sites_fractional": [["N", 0.8321, 0.2238, 0.4086], ["La", 0.404, 0.6098, 0.7351], ["Sc", 0.9342, 0.1558, 0.2754], ["O", 0.6571, 0.2036, 0.7228], ["La", 0.0727, 0.919, 0.2805], ["La", 0.0367, 0.5275, 0.3245], ["N", 0.86, 0.9795, 0.3176], ["N", 0.3695, 0.3627, 0.3036], ["O", 0.7278, 0.7439, 0.4546], ["O", 0.8101, 0.159, 0.1506], ["La", 0.0805, 0.5103, 0.645], ["O", 0.7542, 0.7855, 0.1857], ["La", 0.3276, 0.3523, 0.5711], ["O", 0.4156, 0.2558, 0.7273], ["La", 0.7926, 0.6182, 0.5952], ["La", 0.3335, 0.253, 0.9051], ["La", 0.7364, 0.04, 0.7757], ["N", 0.5096, 0.1157, 0.1903], ["La", 0.0076, 0.7826, 0.8763], ["N", 0.4506, 0.8585, 0.1407], ["Sc", 0.3111, 0.5234, 0.257], ["La", 0.5017, 0.128, 0.6042], ["O", 0.2075, 0.6113, 0.3538], ["O", 0.7474, 0.0017, 0.5795], ["O", 0.035, 0.4072, 0.8002], ["Sc", 0.4462, 0.5234, 0.0012], ["O", 0.8424, 0.5124, 0.2359], ["O", 0.2197, 0.9024, 0.4132], ["Sc", 0.8053, 0.4002, 0.3524], ["O", 0.3217, 0.4625, 0.8848], ["La", 0.9219, 0.6594, 0.1123], ["O", 0.9853, 0.8701, 0.0673], ["N", 0.6451, 0.3513, 0.2645], ["O", 0.7205, 0.4681, 0.4747], ["N", 0.8317, 0.6799, 0.9456], ["O", 0.1811, 0.874, 0.8992], ["O", 0.3986, 0.767, 0.886], ["O", 0.6765, 0.7333, 0.7093], ["La", 0.1942, 0.2581, 0.2542], ["La", 0.8242, 0.9531, 0.0965], ["La", 0.0539, 0.2039, 0.7604], ["La", 0.3829, 0.987, 0.289], ["O", 0.0416, 0.1201, 0.1502], ["O", 0.9094, 0.1067, 0.8755], ["O", 0.7454, 0.4602, 0.7122], ["La", 0.1501, 0.4664, 0.9953], ["O", 0.0123, 0.3174, 0.3096], ["La", 0.6532, 0.73, 0.9032], ["La", 0.328, 0.7392, 0.4564], ["O", 0.3956, 0.7796, 0.6364], ["O", 0.2216, 0.9393, 0.1604], ["O", 0.1653, 0.4389, 0.1916], ["O", 0.751, 0.3525, 0.937], ["O", 0.1395, 0.2992, 0.5895], ["O", 0.5397, 0.9798, 0.7217], ["La", 0.5386, 0.4368, 0.4117], ["La", 0.5574, 0.7393, 0.2464], ["O", 0.4432, 0.6076, 0.346], ["N", 0.4833, 0.8694, 0.4031], ["O", 0.6901, 0.9384, 0.9463], ["La", 0.1866, 0.0604, 0.5353], ["O", 0.0911, 0.655, 0.9859], ["O", 0.595, 0.2387, 0.4834], ["O", 0.3394, 0.1561, 0.4872], ["Sc", 0.0032, 0.2808, 0.4795], ["La", 0.5158, 1.0, 0.0296], ["Sc", 0.8227, 0.8072, 0.3362], ["O", 0.3019, 0.2152, 0.1056], ["Sc", 0.8718, 0.0627, 0.4808], ["O", 0.5435, 0.5575, 0.8677], ["O", 0.576, 0.5963, 0.0938], ["O", 0.4892, 0.4617, 0.6237], ["La", 0.6635, 0.1531, 0.3085], ["N", 0.0452, 0.1025, 0.4119], ["La", 0.1603, 0.0468, 0.0137], ["O", 0.9699, 0.7407, 0.3044], ["La", 0.761, 0.2979, 0.5869], ["O", 0.264, 0.541, 0.611], ["O", 0.9564, 0.4507, 0.0339], ["O", 0.3251, 0.5827, 0.0986], ["O", 0.1368, 0.2457, 0.9405], ["La", 0.3392, 0.9192, 0.7807], ["La", 0.8749, 0.4983, 0.8575], ["La", 0.5883, 0.3776, 0.7965], ["La", 0.5985, 0.8475, 0.5681], ["O", 0.4904, 0.3578, 0.0207], ["La", 0.9113, 0.2506, 0.0163], ["O", 0.9603, 0.6476, 0.7205], ["O", 0.924, 0.1843, 0.6116], ["O", 0.3604, 0.0525, 0.9302], ["Sc", 0.4517, 0.2767, 0.1722], ["La", 0.6919, 0.445, 0.1042], ["O", 0.1912, 0.0671, 0.7316], ["La", 0.2867, 0.7738, 0.0425], ["N", 0.9564, 0.4578, 0.4939]]}, "run_times": ["r²SCAN and HSE06 on the channel's crystal in our DFT code (4 atoms): 11 s on 16 vCPUs (Intel Xeon).", "melt, quench and vibrations of the glass with PET-MAD, 6 runs (95 atoms): 1,102 to 1,860 s each on 4 vCPUs (AMD EPYC, Intel Xeon).", "r²SCAN relaxation of the glass in our DFT code, 6 runs (95 atoms): 189 to 682 s each on 16 vCPUs (AMD EPYC, Intel Xeon).", "levels of the glass in our DFT code, once with HSE06 and twice with dielectric-dependent PBE0, 6 runs (95 atoms): 305 to 1,745 s each on 16 vCPUs (AMD EPYC, Intel Xeon).", "melt and quench of the insulator on the channel with PET-MAD, 10 runs (273 atoms): 618 to 2,883 s each on 16 vCPUs (AMD EPYC, Intel Xeon).", "r²SCAN relaxation of the stack in our DFT code, 10 runs (363 atoms): 560 to 1,389 s each on 16 vCPUs (AMD EPYC, Intel Xeon)."]}